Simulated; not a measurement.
{"formula": "Sr4Ga3Al", "space_group": "Pmm2", "property": "orbital make-up of the electronic states", "method": {"name": "r²SCAN, with Löwdin's projections of the states", "program": "our DFT code", "known_error": "In our tests on 61 crystals, our DFT code and VASP agreed within 0.05 eV on a centre and 1 point on a share nine times in ten, but another choice of orbitals often changes a share by 10 to 60% of itself, and typically moves a centre by 0.1 eV, or by 0.3 for an early metal's d and 0.7 for a metal's p."}, "notes": ["Our DFT code projects the states on free atoms' orbitals, made orthogonal by Löwdin's method, and our own script averages over energy, so counts and shares are approximate.", "A shell's centre is the mean energy of the middle 80% of its filled states, over all its element's atoms, and its marks are the means around their 10% and 90% points. Its count includes its share of the bonds, so a formally empty shell has one too.", "Energies are from the Fermi level, and states are counted down to −17 eV. A shell may have gaps between its marks, so its centre is a mean and needn't be a level. Weight in a distant band can pull a mark far out, and the centre too.", "Densities of states are of both spins, and are converged to about 5%, except beside narrow peaks and in dips. Those at the Fermi level are averaged over about 0.1 eV, so beside a steep edge they take in its tail.", "The rest of the states lies in shells that aren't named, such as most elements' outer s, or in no orbital, as between the atoms. Most metals' empty p shells aren't projected on, so their neighbours' counts and shares take in part of that weight.", "The empty d shell of Sr is projected on for the shares, and not for the counts.", "The d shell of Sr is wide enough to take in part of the neighbours' states, so its weight at the Fermi level can be too high."], "values": {"filled_shells": {"Ga 4s": {"electrons_per_atom": 1.4, "centre_eV": -5.86, "lower_mark_eV": -7.6, "upper_mark_eV": -2.8}, "Ga 4p": {"electrons_per_atom": 2.9, "centre_eV": -1.42, "lower_mark_eV": -4.7, "upper_mark_eV": -0.2}, "Al 3p": {"electrons_per_atom": 2.8, "centre_eV": -1.4, "lower_mark_eV": -5.0, "upper_mark_eV": -0.2}}, "states_at_the_fermi_level_per_eV_per_atom": 0.8, "mean_states_per_eV_per_atom_in_ranges_from_the_fermi_level": {"−1.5 to 0 eV": 0.73, "−0.3 to 0 eV": 1.01, "0 to 0.3 eV": 0.63, "0 to 1.5 eV": 0.57}, "shares_at_the_fermi_level_percent": {"Ga 4p": 42, "Sr 4d": 36, "Al 3p": 13, "Ga 4s": 1, "the rest": 8}, "states_at_the_fermi_level_per_eV_per_atom_of_its_element": {"Sr 4d": 0.58, "Ga 4s": 0.018, "Ga 4p": 0.89, "Al 3p": 0.85}}, "structure": {"cell": {"a": 4.449, "b": 4.852, "c": 11.795}, "sites": [["Sr", "1a", 0, 0, 0], ["Sr", "1b", 0, 0.5, 0.4982], ["Sr", "1c", 0.5, 0, 0.7113], ["Sr", "1d", 0.5, 0.5, 0.2196], ["Ga", "1a", 0, 0, 0.302], ["Ga", "1b", 0, 0.5, 0.7963], ["Ga", "1c", 0.5, 0, 0.4153], ["Al", "1d", 0.5, 0.5, 0.9107]], "relaxed_in": "r²SCAN", "starting_structure": "a calculated one from the Alexandria database"}, "ground_state": {"method": "r²SCAN", "program": "our DFT code", "energy_above_hull_meV_per_atom": 34, "magnetic_order": "none"}, "notes_on_the_results": {"notes": ["Within 1.5 eV of the Fermi level the density of states, per eV and atom and averaged over about 0.1 eV, is highest (1.03) at −0.15 eV. It stays above half of that from −0.78 to +0.47 eV. Within 1.5 eV of the Fermi level it is lowest (0.37) at +0.65 eV."]}, "run_times": {"this_property": ["Our DFT code, r²SCAN single point with density of states, 2 runs (8 atoms, 192 k-points, 1,260-point k-mesh for the density of states): 44 to 47 s each on 16 vCPUs (AMD EPYC).", "Of these, the runs added for the analysis of the shells (methods run: r²SCAN) used 13 vCPU-minutes.", "Of these, the runs added for the analysis of the Fermi level (methods run: r²SCAN) used 12 vCPU-minutes.", "A calculation may also rest on runs that weren't added for it."]}}